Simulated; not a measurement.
{"formula": "Nd3FeO6", "space_group": "Cmc2_1", "property": "dielectric response", "method": {"name": "r²SCAN+U (U = 2.5 eV on Fe) finite displacements for the vibrations and the Born charges, by forces and Berry phases, and HSE06 perturbation theory for the electronic permittivity, at 0 K, in its magnetic order", "program": "our DFT code", "known_error": "In our tests of this method on magnetic insulators in which HSE06 gave a value, most of them with a U, the electronic permittivity was typically 5% from the measured one (12 crystals, whose mean errors reached 10%), and the static one typically 7% (15, many measured at room temperature, whose mean errors reached 21%), but no tested crystal had 4f in the core."}, "notes": ["The indices and the reflectance, at normal incidence, hold well below the gap and above the vibrations, and the polarisability is by Clausius and Mossotti's relation. A single permittivity is a mean over directions, and the single index and the reflectance follow from the mean electronic permittivity. The principal indices are listed lowest first, and the birefringence is their spread.", "Tensors have x along a and y in the plane of a and b, and a Born tensor is that of the atom at its site's listed position, with a row for each direction of the field. An element's sites are numbered in the structure's order.", "The listed frequencies are harmonic, at Γ and transverse, with each degenerate set given once. Stability away from Γ wasn't calculated.", "The static permittivity is for a cell that keeps its shape, so it leaves out any part from a piezoelectric strain.", "The remaining notes are on the crystal's structure and ground state.", "Nd is calculated as trivalent, with its 4f electrons held in the core, so their moment and levels are left out. Its PAW file is pslibrary's, regenerated with an added f projector that was set by agreement with VASP.", "In our tests on oxides, the gap in r²SCAN with a U missed measured ones by 0.5 eV on average, and was about as often too wide as too narrow.", "r²SCAN+U can choose the wrong magnetic order, or give one to a crystal that really has none."], "caution": "Some of these results are doubtful; see the notes after them.", "values": {"static_permittivity": 14.4, "electronic_permittivity": 4.02, "ionic_permittivity": 10.4, "refractive_index": 2.01, "principal_refractive_indices": [1.992, 1.992, 2.032], "birefringence": 0.04, "reflectance_below_the_gap": 0.112, "electronic_polarisability_Å3_per_formula_unit": 18.0, "static_permittivity_tensor": [[14.7, 0, 0], [0, 14.0, 0], [0, 0, 14.4]], "electronic_permittivity_tensor": [[3.97, 0, 0], [0, 3.97, 0], [0, 0, 4.13]], "born_charges_e": [{"site": "Nd1", "mean": 3.89, "tensor": [[3.65, 0, 0], [0, 3.92, -0.23], [0, -0.08, 4.1]]}, {"site": "Nd2", "mean": 4.02, "tensor": [[4.15, 0.38, 0.32], [0.23, 3.94, -0.05], [0.08, -0.06, 3.98]]}, {"site": "Fe", "mean": 2.64, "tensor": [[2.32, 0, 0], [0, 2.46, -0.05], [0, 0.08, 3.15]]}, {"site": "O1", "mean": -2.48, "tensor": [[-2.01, 0, 0], [0, -2.19, -0.06], [0, -0.1, -3.24]]}, {"site": "O2", "mean": -2.25, "tensor": [[-2.11, 0, 0], [0, -2.68, 0.01], [0, -0.01, -1.97]]}, {"site": "O3", "mean": -2.33, "tensor": [[-2.39, 0.42, -0.12], [0.5, -2.41, -0.16], [-0.04, -0.14, -2.17]]}, {"site": "O4", "mean": -2.59, "tensor": [[-2.69, -0.11, -0.18], [-0.05, -2.27, -0.14], [-0.1, -0.15, -2.82]]}], "infrared_active_frequencies_cm-1": [98, 108, 111, 114, 127, 130, 135, 161, 163, 172, 183, 184, 190, 214, 225, 231, 237, 238, 293, 297, 303, 316, 317, 319, 323, 335, 335, 343, 386, 389, 397, 406, 427, 474, 496, 515, 526, 531, 538, 552, 567, 599, 625, 647], "permittivity_that_each_adds": [0.05, 0.04, 0.24, 0.04, 0.0, 0.0, 0.01, 1.24, 0.02, 1.09, 0.63, 0.11, 0.39, 0.15, 0.09, 0.01, 0.0, 0.03, 1.26, 0.25, 1.37, 0.03, 0.02, 0.31, 0.37, 0.21, 0.73, 0.3, 0.54, 0.0, 0.07, 0.05, 0.03, 0.0, 0.04, 0.0, 0.16, 0.02, 0.09, 0.2, 0.13, 0.0, 0.0, 0.0], "other_optical_frequencies_cm-1": [72, 115, 134, 147, 170, 226, 273, 325, 355, 369, 384, 524, 585], "highest_polar_longitudinal_frequency_cm-1": 657}, "structure": {"cell": {"a": 9.221, "b": 11.562, "c": 5.634}, "sites": [["Nd", "4a", 0, 0.104, 0], ["Nd", "8b", 0.1926, 0.394, 0.0438], ["Fe", "4a", 0, 0.3082, 0.5759], ["O", "4a", 0, 0.2842, 0.2442], ["O", "4a", 0, 0.4586, 0.7152], ["O", "8b", 0.1544, 0.2393, 0.7469], ["O", "8b", 0.1598, 0.0132, 0.2731]], "relaxed_in": "r²SCAN+U (U = 2.5 eV on Fe)", "starting_structure": "a calculated one from the Materials Project"}, "ground_state": {"method": "r²SCAN+U", "program": "our DFT code", "energy_above_hull_meV_per_atom": 9, "magnetic_order_without_4f_moments": "ferromagnetic"}, "notes_on_the_results": {"notes": ["Perturbation theory here doesn't take r²SCAN with spin, so the electronic permittivity is HSE06's, on the same structure. The field's k-mesh was a little too coarse. So HSE06's response is corrected by half of the change that PBEsol+U shows from that mesh to a converged one, since HSE06's electronic permittivity changed by about that share in our tests. Uncorrected, the mean electronic permittivity is 3.96.", "Of the 10.4 that the ions add to the mean permittivity, 1.37 comes from the vibration at 303 cm⁻¹ (kinetic energy 82% O and 11% Fe), 1.26 from that at 293 cm⁻¹ (82% O and 12% Fe) and 1.23 from that at 161 cm⁻¹ (38% Fe, 35% Nd and 27% O). The lowest vibration that adds 0.1 or more is at 111 cm⁻¹ (94% Nd), and adds 0.24. The polar vibrations' mean frequency, weighted by what each adds and taken over inverse squares, is 224 cm⁻¹.", "The lowest optical vibration's kinetic energy is 84% Nd, and the highest one's 95% O.", "For comparison, the crystal was relaxed again and calculated wholly in PBEsol, with a U of 3.5 eV on Fe. Its volume there is 2.0% smaller. Its gap on the k-mesh is then 2.52 eV. That gives a mean electronic permittivity of 4.73 and a static one of 15.3, with the lowest vibration at 72 cm⁻¹. That relaxation, and any run in PBEsol with phonons or Berry phases, count in this record's times, but not in its values."]}, "run_times": {"this_property": ["Our DFT code, r²SCAN+U finite-difference Γ-point phonons with their ground state (20 atoms, 36 k-points, spin-polarised): 9.0 min on 16 vCPUs (AMD EPYC).", "Our DFT code, r²SCAN+U single point with Berry-phase polarisation, 9 runs (20 atoms, 36 k-points, spin-polarised): 36 to 45 s each on 4 vCPUs (AMD EPYC), summing to 6.3 min.", "Our DFT code, r²SCAN+U single point with Berry-phase polarisation, 26 runs (20 atoms, 36 k-points, spin-polarised): 14 to 23 s each on 16 vCPUs (AMD EPYC), summing to 8.1 min.", "Our DFT code, HSE06 single point (20 atoms, 8 k-points, spin-polarised): 1.8 min on 16 vCPUs (AMD EPYC).", "Our DFT code, HSE06 DFPT permittivity and Born charges with their ground state (20 atoms, 8 k-points, spin-polarised): 16 min on 16 vCPUs (AMD EPYC).", "Our DFT code, PBEsol+U single point, 3 runs (20 atoms, spin-polarised): from 29 s (36 k-points) to 61 s (120 k-points) on 4 vCPUs, summing to 2.4 min.", "Our DFT code, PBEsol+U single point with band energies, 2 runs (20 atoms, 120 k-points, spin-polarised): 31 s (bands at 22 k-points) and 35 s (bands at 57 k-points) on 16 vCPUs (AMD EPYC).", "Our DFT code, PBEsol+U single point with band energies, 2 runs (20 atoms, 128 k-points, spin-polarised): 53 s (bands at 21 k-points) and 1.9 min (bands at 56 k-points) on 4 vCPUs.", "Our DFT code, PBEsol+U DFPT permittivity and Born charges with their ground state (20 atoms, 8 k-points, spin-polarised): 2.4 min on 4 vCPUs (AMD EPYC).", "Our DFT code, PBEsol+U DFPT permittivity and Born charges with their ground state (20 atoms, 54 k-points, spin-polarised): 4.2 min on 16 vCPUs (AMD EPYC).", "Our DFT code, PBEsol+U relaxation (20 atoms, 36 k-points, spin-polarised, 7 steps): 5.0 min on 4 vCPUs (Intel Xeon Platinum 8375C).", "Our DFT code, PBEsol+U DFPT Γ-point phonons, permittivity and Born charges with their ground state (20 atoms, 54 k-points, spin-polarised): 16 min on 16 vCPUs (AMD EPYC).", "Together these used 16 vCPU-hours."]}}